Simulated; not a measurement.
{"formula": "La2Sc4Si3O2", "space_group": "I4/mmm", "property": "electric field gradients and quadrupole couplings", "method": {"name": "r²SCAN", "program": "dft", "known_error": "In our tests on 74 crystals, none a known magnet or with a U, 83 quadrupole couplings lay typically 10% from the measured ones, but small ones can be far off, and in four salts with nearly degenerate d orbitals Fe's Mössbauer splittings were mostly 1.6 to 3 times too large."}, "notes": ["The gradients are for atoms at rest. Vzz is the tensor's principal value of largest size. A coupling is the size of eQVzz/h, for the isotope's tabulated quadrupole moment Q (Stone, IAEA, INDC(NDS)-0833, 2021). A site's number counts its element's sites in the structure's order.", "The gradients are those of the magnetic state, whose order, uneven filling of the orbitals or slight distortion can give a site a gradient or an asymmetry that the structure's symmetry forbids. Where it makes a site's atoms differ, the largest is given. An NQR line leaves out the hyperfine field of that order, which would split it.", "The remaining notes are on the crystal's structure and ground state.", "r²SCAN can give a metal moments that are too large, or that the real one lacks, and can choose the wrong order."], "structure": {"cell": {"a": 4.307, "c": 23.643}, "sites": [["La", "4e", 0, 0, 0.3049], ["Sc", "8g", 0, 0.5, 0.0761], ["Si", "2a", 0, 0, 0], ["Si", "4e", 0, 0, 0.1608], ["O", "4e", 0, 0, 0.4164]], "relaxed_in": "r²SCAN", "starting_structure": "a calculated one from the Alexandria database"}, "values": {"sites": {"La": {"Vzz_1e21_V_per_m2": 0.18, "asymmetry": 0.0, "isotope": "139La", "quadrupole_coupling_size_MHz": 0.918, "highest_NQR_line_MHz": 0.197}, "Sc": {"Vzz_1e21_V_per_m2": -2.72, "asymmetry": 0.21, "Vzz_axis": "at right angles to c (towards a neighbouring O)", "isotope": "45Sc", "quadrupole_coupling_size_MHz": 14.5, "highest_NQR_line_MHz": 3.09}, "Si1": {"Vzz_1e21_V_per_m2": 0.6, "asymmetry": 0.0}, "Si2": {"Vzz_1e21_V_per_m2": 0.35, "asymmetry": 0.0}, "O": {"Vzz_1e21_V_per_m2": -0.63, "asymmetry": 0.0, "isotope": "17O", "quadrupole_coupling_size_MHz": 0.39, "highest_NQR_line_MHz": 0.117}}}, "ground_state": {"method": "r²SCAN", "program": "dft", "energy_above_hull_meV_per_atom": 37, "magnetic_order": "ferromagnetic", "kind_of_order_is_decided_in_this_method": false}, "notes_on_the_results": {"notes": ["At La, Si1, Si2 and O, a coarser mesh of k-points may change the gradient by up to a quarter, or by 0.04 × 10²¹ V/m² where it is small."]}, "run_times": {"this_property": ["r²SCAN single point with electric field gradients, 2 runs (11 atoms, spin-polarised): 23 s (1,125 k-points) and 23 s (512 k-points) on 16 vCPUs (AMD EPYC)."]}}